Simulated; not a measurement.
{"formula": "C14H12N2NiO4", "space_group": "P2_1/c", "property": "orbital make-up of the electronic states", "method": {"name": "r²SCAN+rVV10, with Löwdin's projections of the states", "program": "our DFT code", "known_error": "In our tests on 61 crystals, our DFT code and VASP agreed within 0.05 eV on a centre and 1 point on a share nine times in ten, but another choice of orbitals often changes a share by 10 to 60% of itself, and typically moves a centre by 0.1 eV, or by 0.3 for an early metal's d and 0.7 for a metal's p."}, "notes": ["Our DFT code projects the states on free atoms' orbitals, made orthogonal by Löwdin's method, and our own script averages over energy, so counts and shares are approximate.", "A shell's centre is the mean energy of the middle 80% of its filled states, over all its element's atoms, and its marks are the means around their 10% and 90% points. Its count includes its share of the bonds, so a formally empty shell has one too.", "Energies are from the valence-band top, and states are counted down to −12 eV. A shell may have gaps between its marks, so its centre is a mean and needn't be a level. Weight in a distant band can pull a mark far out, and the centre too.", "The shares of the highest filled and the lowest empty state are means over any states that are degenerate with them. Those within 0.3 eV can differ, since a flatter band nearby can outweigh that state.", "The rest of the states lies in shells that aren't named, such as most elements' outer s, or in no orbital, as between the atoms. Most metals' empty p shells aren't projected on, so their neighbours' counts and shares take in part of that weight."], "caution": "Some of these results are doubtful; see the notes after them.", "values": {"filled_shells": {"N 2p": {"electrons_per_atom": 3.2, "centre_eV": -6.75, "lower_mark_eV": -10.2, "upper_mark_eV": -2.3}, "H 1s": {"electrons_per_atom": 0.6, "centre_eV": -6.83, "lower_mark_eV": -10.5, "upper_mark_eV": -4.2}, "Ni 3d": {"electrons_per_atom": 8.4, "centre_eV": -1.6, "lower_mark_eV": -5.0, "upper_mark_eV": -0.3}, "C 2p": {"electrons_per_atom": 2.7, "centre_eV": -5.58, "lower_mark_eV": -9.9, "upper_mark_eV": -1.7}, "O 2p": {"electrons_per_atom": 4.5, "centre_eV": -5.43, "lower_mark_eV": -9.6, "upper_mark_eV": -2.0}}, "shares_within_0.3_eV_of_the_valence_band_top_percent": {"Ni 3d": 45, "C 2p": 27, "O 2p": 21, "N 2p": 5, "the rest": 1}, "shares_within_0.3_eV_of_the_conduction_band_bottom_percent": {"Ni 3d": 52, "O 2p": 17, "N 2p": 10, "C 2p": 9, "H 1s": 2, "the rest": 11}, "shares_of_the_highest_filled_state_percent": {"Ni 3d": 44, "C 2p": 28, "O 2p": 20, "N 2p": 6, "the rest": 1}, "shares_of_the_lowest_empty_state_percent": {"Ni 3d": 58, "O 2p": 18, "N 2p": 8, "C 2p": 2, "H 1s": 2, "the rest": 12}}, "structure": {"cell": {"a": 4.804, "b": 7.309, "c": 17.265, "beta": 88.77}, "sites": [["N", "4e", 0.144, 0.1782, 0.0641], ["H", "4e", 0.0136, 0.1607, 0.7517], ["H", "4e", 0.0972, 0.6619, 0.9832], ["H", "4e", 0.1019, 0.0559, 0.3274], ["H", "4e", 0.2883, 0.6187, 0.2785], ["H", "4e", 0.389, 0.2161, 0.6476], ["H", "4e", 0.4643, 0.0517, 0.4265], ["Ni", "2a", 0, 0, 0], ["C", "4e", 0.1732, 0.1626, 0.7949], ["C", "4e", 0.2242, 0.1779, 0.3371], ["C", "4e", 0.324, 0.0068, 0.8104], ["C", "4e", 0.3341, 0.1617, 0.1155], ["C", "4e", 0.4203, 0.668, 0.59], ["C", "4e", 0.425, 0.1743, 0.3931], ["C", "4e", 0.4737, 0.5054, 0.6319], ["O", "4e", 0.0403, 0.1462, 0.5585], ["O", "4e", 0.2366, 0.676, 0.5348]], "relaxed_in": "r²SCAN+rVV10", "starting_structure": "a measured one from the Crystallography Open Database"}, "ground_state": {"method": "r²SCAN+rVV10", "program": "our DFT code", "energy_above_hull_meV_per_atom": 288, "magnetic_order": "none"}, "notes_on_the_results": {"notes": ["What a shell has below the lowest energy that is counted, as in the 2s bands of N, O and F, is left out, so its count can be short. That limit may run through a band here, so the marks and centres of N 2p and H 1s may depend on it.", "The remaining notes are on the crystal's structure and ground state.", "Its volume ends 7% smaller than in the measured structure from which it began. The calculation leaves out thermal and zero-point expansion.", "In our tests on crystals of molecules, so narrow a gap in r²SCAN+rVV10 was typically 40 to 50% narrower than HSE06's."]}, "run_times": {"this_property": ["Our DFT code, r²SCAN+rVV10 single point with density of states (66 atoms, 60 k-points, 384-point k-mesh for the density of states): 2.9 min on 16 vCPUs (Intel Xeon)."]}}